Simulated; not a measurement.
{"series": "Hyperfine couplings: added H atoms in amorphous In–Zn oxide (In:Zn = 1:5)", "what_changes": "the site", "about": "These values are gathered from the members' own records, and the series may have further members that aren't given here. A pair of members is compared in the methods that have both. The methods disagree on it if two put it in opposite orders, each by more than any stated margin, and it's otherwise too close to tell if one is within that margin. Signs are counted likewise. A percentage is null where the mean size is within the margin. Agreement between methods doesn't show that they're right.", "quantities": [{"quantity": "the standard deviation of the whole ESR pattern at charge 0 (with a neutral H atom or a hole on O), in mT", "methods_and_checks": ["Plane-wave PAW DFT in VASP 6.6.1, with the potentials In_d, Ga_d_GW, Zn, O and H, at 450 eV, in a periodic amorphous cell of about 72 metal atoms, made self-consistent at the one k-point (¼, ¼, ¼). Each run begins with a rough one in PBEsol, which in a charged cell gives a BRMIX warning, as it starts from neutral atoms. Every run is a single point at a structure that r²SCAN relaxed in our DFT code, in a cell that a learned potential had quenched. A defect's structure is a minimum from a search about one site. It needn't be the lowest there, nor its charge the stable one. The cell has one defect for about 100 O, and a uniform background cancels any charge. Its O are matched to the perfect film's by the least movement, which also names any vacant site, and a distance from the defect is from the nearest of that site and its H. r²SCAN and LAK are meta-GGAs, and HSE06 is a screened hybrid. A hyperfine coupling, as ESR or ENDOR sees it, is between the cell's one unpaired electron and a nucleus, with the atoms at rest, scalar relativity and no spin–orbit coupling. It has an isotropic (Fermi contact) part and a dipolar one, and its principal values include both. The core's polarisation is included for O, and left out for the metals. The nuclear g-factors are 5.586 for ¹H, −0.758 for ¹⁷O, 1.231 for ¹¹⁵In, 1.344 for ⁶⁹Ga and 0.350 for ⁶⁷Zn, from PySCF's table. An atom's spin is that within its own sphere, so the atoms' spins add up to less than one, and H's small sphere holds only about 37% of a neutral H atom's. The spread is the share of the atoms over which the spin lies, by the participation ratio of their spins' sizes. The pattern's standard deviation is that in field of all the ESR lines together, resolved splittings included, from the couplings of all the cell's In, Ga and H, taken as those isotopes, over all directions, at a g of 2 and in a much greater field. It isn't one line's width, and where one nucleus gives most of it, ESR may see separate lines. In, Ga and Zn count as bonded to O within 2.65, 2.35 and 2.5 Å, and to H within 2.45, 2.2 and 2.25, and H to O within 1.3. Such a form is almost never the stable one, and many sites have none. Of about 2,100, 99% lay over the mean of the two neighbouring charges in HSE06, and a neutral H atom by 1.7 to 3.2 eV. In eight small radicals in r²SCAN, each element's largest principal values were on average within 3% of those of PySCF with all electrons. In another, whose spin lies in a p orbital of O, r²SCAN's isotropic part there was 50% too large, and HSE06's 4%. At a Zn with spin in its d shell, the core's term that is left out can exceed the isotropic coupling. In six defects' cells in r²SCAN, four k-points moved the largest isotropic coupling by at most 3%, though in three the gap closed, so a larger cell, which wasn't tried, might not hold the electron so. LAK's and HSE06's values are at r²SCAN's structure, and would differ at their own. No second code has repeated a film. Against the largest principal values at ten nuclei, of interstitial Zn in ZnSe, H in CaF₂, muonium in MgO and the radicals ZnH, GaO and InO, HSE06's median miss was 5%, with eight within 30%, which passes our bars of 15% and three quarters. r²SCAN's was 5%, and LAK's 6%. But the only Ga and In among them, in GaO and InO, were 46 and 68% too small in HSE06, 30 and 44% in r²SCAN, and 10 and 12% in LAK. We found no measured coupling of a vacancy, or in a film."], "members": [{"member": "cell 1, site 131", "r²SCAN": 11.7, "LAK": 11.2, "HSE06": 14.2}, {"member": "cell 1, site 141", "note": "Its form relaxes to another structure in HSE06, and ionises."}, {"member": "cell 2, site 101", "r²SCAN": 18.8, "LAK": 18.7, "HSE06": 20.2}, {"member": "cell 2, site 143", "r²SCAN": 12.6, "LAK": 12.7, "HSE06": 14.5}, {"member": "cell 2, site 79", "note": "Its form relaxes to another structure in HSE06, and ionises.", "r²SCAN": 13.5, "LAK": 13.8, "HSE06": 15.7}, {"member": "cell 3, site 128", "note": "Its form relaxes to another structure in HSE06, and ionises."}, {"member": "cell 3, site 78"}, {"member": "cell 4, site 113", "note": "Its form relaxes to another structure in HSE06, and ionises."}, {"member": "cell 4, site 115", "note": "Its form relaxes to another structure in HSE06, and ionises.", "r²SCAN": 10.3, "LAK": 10.0, "HSE06": 12.7}, {"member": "cell 4, site 76", "note": "Its form relaxes to another structure in HSE06.", "r²SCAN": 12.5, "LAK": 12.7, "HSE06": 14.6}]}, {"quantity": "¹H's isotropic coupling at an H that isn't a hydroxyl's at charge 0 (with a neutral H atom or a hole on O), in MHz", "methods_and_checks": ["Plane-wave PAW DFT in VASP 6.6.1, with the potentials In_d, Ga_d_GW, Zn, O and H, at 450 eV, in a periodic amorphous cell of about 72 metal atoms, made self-consistent at the one k-point (¼, ¼, ¼). Each run begins with a rough one in PBEsol, which in a charged cell gives a BRMIX warning, as it starts from neutral atoms. Every run is a single point at a structure that r²SCAN relaxed in our DFT code, in a cell that a learned potential had quenched. A defect's structure is a minimum from a search about one site. It needn't be the lowest there, nor its charge the stable one. The cell has one defect for about 100 O, and a uniform background cancels any charge. Its O are matched to the perfect film's by the least movement, which also names any vacant site, and a distance from the defect is from the nearest of that site and its H. r²SCAN and LAK are meta-GGAs, and HSE06 is a screened hybrid. A hyperfine coupling, as ESR or ENDOR sees it, is between the cell's one unpaired electron and a nucleus, with the atoms at rest, scalar relativity and no spin–orbit coupling. It has an isotropic (Fermi contact) part and a dipolar one, and its principal values include both. The core's polarisation is included for O, and left out for the metals. The nuclear g-factors are 5.586 for ¹H, −0.758 for ¹⁷O, 1.231 for ¹¹⁵In, 1.344 for ⁶⁹Ga and 0.350 for ⁶⁷Zn, from PySCF's table. An atom's spin is that within its own sphere, so the atoms' spins add up to less than one, and H's small sphere holds only about 37% of a neutral H atom's. The spread is the share of the atoms over which the spin lies, by the participation ratio of their spins' sizes. The pattern's standard deviation is that in field of all the ESR lines together, resolved splittings included, from the couplings of all the cell's In, Ga and H, taken as those isotopes, over all directions, at a g of 2 and in a much greater field. It isn't one line's width, and where one nucleus gives most of it, ESR may see separate lines. In, Ga and Zn count as bonded to O within 2.65, 2.35 and 2.5 Å, and to H within 2.45, 2.2 and 2.25, and H to O within 1.3. Such a form is almost never the stable one, and many sites have none. Of about 2,100, 99% lay over the mean of the two neighbouring charges in HSE06, and a neutral H atom by 1.7 to 3.2 eV. In eight small radicals in r²SCAN, each element's largest principal values were on average within 3% of those of PySCF with all electrons. In another, whose spin lies in a p orbital of O, r²SCAN's isotropic part there was 50% too large, and HSE06's 4%. At a Zn with spin in its d shell, the core's term that is left out can exceed the isotropic coupling. In six defects' cells in r²SCAN, four k-points moved the largest isotropic coupling by at most 3%, though in three the gap closed, so a larger cell, which wasn't tried, might not hold the electron so. LAK's and HSE06's values are at r²SCAN's structure, and would differ at their own. No second code has repeated a film. Against the largest principal values at ten nuclei, of interstitial Zn in ZnSe, H in CaF₂, muonium in MgO and the radicals ZnH, GaO and InO, HSE06's median miss was 5%, with eight within 30%, which passes our bars of 15% and three quarters. r²SCAN's was 5%, and LAK's 6%. But the only Ga and In among them, in GaO and InO, were 46 and 68% too small in HSE06, 30 and 44% in r²SCAN, and 10 and 12% in LAK. We found no measured coupling of a vacancy, or in a film."], "members": [{"r²SCAN": 568.0, "LAK": 552.0, "HSE06": 718.0}, {"note": "Its form relaxes to another structure in HSE06, and ionises."}, {"r²SCAN": 908.0, "LAK": 905.0, "HSE06": 991.0}, {"r²SCAN": 671.0, "LAK": 666.0, "HSE06": 788.0}, {"note": "Its form relaxes to another structure in HSE06, and ionises.", "r²SCAN": 647.0, "LAK": 636.0, "HSE06": 781.0}, {"note": "Its form relaxes to another structure in HSE06, and ionises."}, {"note": "Its form relaxes to another structure in HSE06, and ionises."}, {"note": "Its form relaxes to another structure in HSE06, and ionises.", "r²SCAN": 556.0, "LAK": 541.0, "HSE06": 695.0}, {"note": "Its form relaxes to another structure in HSE06.", "r²SCAN": 633.0, "LAK": 618.0, "HSE06": 773.0}]}, {"quantity": "⁶⁷Zn's isotropic coupling at the metal with the most spin at charge 0 (with a neutral H atom or a hole on O), in MHz", "methods_and_checks": ["Plane-wave PAW DFT in VASP 6.6.1, with the potentials In_d, Ga_d_GW, Zn, O and H, at 450 eV, in a periodic amorphous cell of about 72 metal atoms, made self-consistent at the one k-point (¼, ¼, ¼). Each run begins with a rough one in PBEsol, which in a charged cell gives a BRMIX warning, as it starts from neutral atoms. Every run is a single point at a structure that r²SCAN relaxed in our DFT code, in a cell that a learned potential had quenched. A defect's structure is a minimum from a search about one site. It needn't be the lowest there, nor its charge the stable one. The cell has one defect for about 100 O, and a uniform background cancels any charge. Its O are matched to the perfect film's by the least movement, which also names any vacant site, and a distance from the defect is from the nearest of that site and its H. r²SCAN and LAK are meta-GGAs, and HSE06 is a screened hybrid. A hyperfine coupling, as ESR or ENDOR sees it, is between the cell's one unpaired electron and a nucleus, with the atoms at rest, scalar relativity and no spin–orbit coupling. It has an isotropic (Fermi contact) part and a dipolar one, and its principal values include both. The core's polarisation is included for O, and left out for the metals. The nuclear g-factors are 5.586 for ¹H, −0.758 for ¹⁷O, 1.231 for ¹¹⁵In, 1.344 for ⁶⁹Ga and 0.350 for ⁶⁷Zn, from PySCF's table. An atom's spin is that within its own sphere, so the atoms' spins add up to less than one, and H's small sphere holds only about 37% of a neutral H atom's. The spread is the share of the atoms over which the spin lies, by the participation ratio of their spins' sizes. The pattern's standard deviation is that in field of all the ESR lines together, resolved splittings included, from the couplings of all the cell's In, Ga and H, taken as those isotopes, over all directions, at a g of 2 and in a much greater field. It isn't one line's width, and where one nucleus gives most of it, ESR may see separate lines. In, Ga and Zn count as bonded to O within 2.65, 2.35 and 2.5 Å, and to H within 2.45, 2.2 and 2.25, and H to O within 1.3. Such a form is almost never the stable one, and many sites have none. Of about 2,100, 99% lay over the mean of the two neighbouring charges in HSE06, and a neutral H atom by 1.7 to 3.2 eV. In eight small radicals in r²SCAN, each element's largest principal values were on average within 3% of those of PySCF with all electrons. In another, whose spin lies in a p orbital of O, r²SCAN's isotropic part there was 50% too large, and HSE06's 4%. At a Zn with spin in its d shell, the core's term that is left out can exceed the isotropic coupling. In six defects' cells in r²SCAN, four k-points moved the largest isotropic coupling by at most 3%, though in three the gap closed, so a larger cell, which wasn't tried, might not hold the electron so. LAK's and HSE06's values are at r²SCAN's structure, and would differ at their own. No second code has repeated a film. Against the largest principal values at ten nuclei, of interstitial Zn in ZnSe, H in CaF₂, muonium in MgO and the radicals ZnH, GaO and InO, HSE06's median miss was 5%, with eight within 30%, which passes our bars of 15% and three quarters. r²SCAN's was 5%, and LAK's 6%. But the only Ga and In among them, in GaO and InO, were 46 and 68% too small in HSE06, 30 and 44% in r²SCAN, and 10 and 12% in LAK. We found no measured coupling of a vacancy, or in a film."], "members": [{"member": "cell 1, site 131, Zn 35 (4 O and 1 H)", "r²SCAN": -24.0, "LAK": -23.0, "HSE06": -31.0}, {"note": "Its form relaxes to another structure in HSE06, and ionises."}, {"member": "cell 2, site 101, Zn 41 (4 O and 1 H)", "r²SCAN": 2.0, "LAK": 1.0, "HSE06": 5.0}, {"member": "cell 2, site 143, Zn 50 (4 O and 1 H)", "r²SCAN": -39.0, "LAK": -39.0, "HSE06": -43.0}, {"member": "cell 2, site 79, Zn 42 (4 O and 1 H)", "note": "Its form relaxes to another structure in HSE06, and ionises.", "r²SCAN": -7.0, "LAK": -6.0, "HSE06": -8.0}, {"note": "Its form relaxes to another structure in HSE06, and ionises."}, {"member": "cell 3, site 78, Zn 18 (4 O and 1 H)"}, {"note": "Its form relaxes to another structure in HSE06, and ionises."}, {"member": "cell 4, site 115, Zn 68 (4 O and 1 H)", "note": "Its form relaxes to another structure in HSE06, and ionises.", "r²SCAN": -35.0, "HSE06": -45.0}, {"member": "cell 4, site 76, Zn 51 (4 O and 1 H)", "note": "Its form relaxes to another structure in HSE06.", "LAK": -45.0}]}]}